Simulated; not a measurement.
{"material": "amorphous Nb₀.₇Al₀.₃O₂.₂ on 4H-SiC", "family": "amorphous insulators on GaN and silicon carbide", "design": {"channel": "4H-SiC", "host": "Nb", "guest": "Al", "share": 0.3, "nitrogen": 0}, "what": "one cell of amorphous Nb₀.₇Al₀.₃O₂.₂", "formula": "Al9Nb21O66", "method": "Quenched from the melt with the learned potential PET-MAD, which also gave the vibrations, and relaxed with its cell in r²SCAN (our DFT code). The gap with vibrations is from one snapshot, so its difference from the gap at rest is noisy. A gap is at Γ. It passes over one filled level for every 20 anions, and up to as many empty ones that are spread over fewer than ten atoms. The number of empty levels that are passed over is 0 in r²SCAN, 0 in HSE06, and in dielectric-dependent PBE0 0 at rest and 2 in the snapshot. So those four gaps may not all end on the same level. With no empty level passed over in each, and the same filled ones, the gaps would be 3.62, 4.68, 5.56 and 5.20 eV. Our DFT code is version 0.2.0, and VASP is version 6.6.1, in our patched build r10. PET-MAD gives forces in two ways, as the gradient of its energy and by a quicker direct prediction, which needn't agree with it. This cell was quenched with the gradient, and the glasses in the method's own check against measurements with the direct forces. The optical permittivity is from r²SCAN in VASP.", "check_against_measurements": {"summary": "Barriers for holes were compared with 18 photoemission values from three groups, mostly of simple oxides on GaN. A change of insulator within one group's values was 0.63 eV off, against 1.03 eV for predicting no change, but among the metal oxides alone it was hardly better than predicting no change. Barriers for electrons failed the same check (1.6 eV off, no better than no change), and oxynitrides, the interface's own dipole and the other properties are unchecked.", "properties": {"barrier for holes": {"bar": "missed, with an error in a change of 0.63 eV, where 0.5 was allowed and predicting no change gives 1.03", "least_change_taken_as_resolved": "0.65 eV"}}, "failed": {"barrier for electrons": "an error in a change of 1.63 eV, against a bar of 0.50 and 1.60 for predicting no change"}}, "known_limit": "Against 12 measured cases on GaN and SiC, ten of this method's conduction edges were within about 0.8 eV, as often high as low. MgO's was about 3 eV too low, and that of an oxide of Al and Ti 1.5 eV too high. So a change in the barrier for electrons between insulators was no better than predicting none.", "caveats": ["By our own rule, a cell is partly crystallised if its cations' strongest Bragg peak is over half a perfect crystal's. Glassy ones have 0.15 to 0.4 of it, and some lie between.", "The hybrid's gaps of these glasses can miss those of real films by about 2 eV either way. Silica's is 9.9 eV against a measured 8.9 (Afanas'ev and Stesmans, 2000), and MgO's barriers on GaN are 2.3 eV for holes and 0.1 for electrons, against a measured 1.2 and 2.8 (Supardan and colleagues, 2019)."], "quench_ps": 14.4, "partly_crystallised": false, "density_g_cm3": 3.651, "optical_permittivity_zz": 3.822, "gap_ev": {"r2scan": 3.617, "hse06": 4.684, "dielectric_dependent_pbe0": 5.558, "dielectric_dependent_pbe0_with_vibrations": 5.498}, "cations": {"Al": {"anions_around": 4.111, "median_bond_angstrom": 1.769}, "Nb": {"anions_around": 5.238, "median_bond_angstrom": 1.923}}, "largest_force_left_ev_angstrom": 0.014, "structure_from_learned_potential": {"lattice_angstrom": [[11.439, 0.0, 0.0], [0.0, 11.439, 0.0], [0.0, 0.0, 11.439]], "sites_fractional": [["Al", 0.8788, 0.0937, 0.9921], ["O", 0.8499, 0.8303, 0.6147], ["O", 0.0048, 0.465, 0.8777], ["O", 0.7644, 0.3638, 0.5092], ["Nb", 0.1518, 0.3897, 0.8014], ["Nb", 0.8975, 0.536, 0.7614], ["Nb", 0.0409, 0.4161, 0.0467], ["Nb", 0.6908, 0.8288, 0.6459], ["O", 0.1774, 0.2809, 0.6899], ["O", 0.6246, 0.8481, 0.4973], ["O", 0.1912, 0.8616, 0.7396], ["Nb", 0.8452, 0.8044, 0.9676], ["O", 0.8935, 0.4775, 0.085], ["O", 0.4741, 0.0163, 0.4298], ["O", 0.9874, 0.6415, 0.2375], ["Nb", 0.509, 0.2243, 0.3106], ["Nb", 0.958, 0.1858, 0.2421], ["O", 0.0909, 0.085, 0.7534], ["Al", 0.9141, 0.9194, 0.507], ["O", 0.0269, 0.0512, 0.9835], ["O", 0.7857, 0.9729, 0.9668], ["O", 0.2558, 0.081, 0.5621], ["O", 0.798, 0.7048, 0.0918], ["O", 0.2367, 0.4136, 0.2764], ["O", 0.1291, 0.3085, 0.9442], ["Al", 0.3736, 0.5689, 0.7597], ["O", 0.0755, 0.5047, 0.685], ["O", 0.4046, 0.8765, 0.636], ["Nb", 0.6474, 0.9894, 0.4047], ["Al", 0.577, 0.699, 0.8572], ["Al", 0.1734, 0.5668, 0.58], ["O", 0.2487, 0.6537, 0.2649], ["O", 0.9692, 0.8334, 0.3937], ["O", 0.2756, 0.463, 0.5185], ["Al", 0.3203, 0.7851, 0.7239], ["Al", 0.2697, 0.5299, 0.1795], ["O", 0.6679, 0.5201, 0.1687], ["Nb", 0.0901, 0.9442, 0.838], ["O", 0.9654, 0.8524, 0.0663], ["O", 0.4313, 0.83, 0.2235], ["Nb", 0.1134, 0.9497, 0.1072], ["O", 0.8689, 0.5723, 0.5949], ["O", 0.7035, 0.2134, 0.6787], ["O", 0.8867, 0.2005, 0.3827], ["O", 0.0599, 0.0614, 0.2305], ["O", 0.6127, 0.3507, 0.9535], ["Nb", 0.5571, 0.4652, 0.0642], ["O", 0.6284, 0.1248, 0.8875], ["O", 0.9379, 0.2183, 0.6095], ["O", 0.3442, 0.2006, 0.3345], ["O", 0.142, 0.8402, 0.2194], ["O", 0.5126, 0.0895, 0.2092], ["Nb", 0.7917, 0.5275, 0.4556], ["O", 0.9506, 0.8674, 0.835], ["Nb", 0.7913, 0.2116, 0.5354], ["Nb", 0.2653, 0.3306, 0.4063], ["O", 0.4516, 0.3604, 0.4288], ["O", 0.791, 0.0217, 0.4958], ["O", 0.6243, 0.5309, 0.4728], ["O", 0.1834, 0.8914, 0.966], ["O", 0.6406, 0.6919, 0.715], ["O", 0.7873, 0.4271, 0.7826], ["O", 0.8479, 0.1494, 0.1326], ["O", 0.6426, 0.1727, 0.4066], ["O", 0.8474, 0.2152, 0.9021], ["Nb", 0.8238, 0.5837, 0.2019], ["O", 0.4237, 0.6493, 0.4254], ["Nb", 0.0774, 0.7296, 0.3329], ["Al", 0.354, 0.7447, 0.326], ["Nb", 0.0933, 0.1479, 0.5978], ["O", 0.5681, 0.5781, 0.9481], ["Nb", 0.7036, 0.2572, 0.8442], ["O", 0.6446, 0.9457, 0.7441], ["O", 0.1319, 0.2542, 0.4573], ["O", 0.6901, 0.9369, 0.2715], ["Nb", 0.4673, 0.5136, 0.5018], ["O", 0.4729, 0.5078, 0.6634], ["O", 0.4214, 0.7075, 0.8187], ["Nb", 0.4328, 0.9666, 0.1337], ["O", 0.041, 0.3123, 0.1768], ["O", 0.2797, 0.0146, 0.1241], ["O", 0.2756, 0.8469, 0.4166], ["O", 0.5044, 0.9516, 0.9907], ["O", 0.668, 0.8058, 0.9199], ["O", 0.4054, 0.5038, 0.1137], ["Al", 0.6375, 0.9662, 0.9029], ["O", 0.03, 0.0132, 0.5364], ["O", 0.2909, 0.4668, 0.8329], ["Nb", 0.3465, 0.9597, 0.5108], ["O", 0.1063, 0.6417, 0.4683], ["O", 0.2742, 0.6478, 0.6668], ["O", 0.1536, 0.522, 0.0785], ["O", 0.5418, 0.3256, 0.198], ["O", 0.7752, 0.6557, 0.3488], ["O", 0.8647, 0.4592, 0.328], ["O", 0.8623, 0.6626, 0.8559]]}, "structure_after_r2scan": {"lattice_angstrom": [[11.223, -0.02, 0.181], [-0.02, 11.766, -0.232], [0.181, -0.232, 11.201]], "sites_fractional": [["Al", 0.8895, 0.0917, 0.9823], ["O", 0.823, 0.8493, 0.6142], ["O", 0.0035, 0.4611, 0.8793], ["O", 0.7619, 0.3641, 0.519], ["Nb", 0.1517, 0.3904, 0.7974], ["Nb", 0.8973, 0.5292, 0.7588], ["Nb", 0.0371, 0.4147, 0.0475], ["Nb", 0.659, 0.8386, 0.6359], ["O", 0.1717, 0.2813, 0.6806], ["O", 0.6261, 0.86, 0.4724], ["O", 0.2273, 0.8916, 0.7128], ["Nb", 0.8542, 0.8008, 0.9596], ["O", 0.8877, 0.4778, 0.0872], ["O", 0.4588, 0.0072, 0.4458], ["O", 0.9906, 0.6401, 0.2418], ["Nb", 0.5089, 0.2369, 0.3139], ["Nb", 0.9633, 0.1843, 0.2388], ["O", 0.0831, 0.0849, 0.7517], ["Al", 0.8957, 0.9264, 0.5024], ["O", 0.0394, 0.0439, 0.9786], ["O", 0.802, 0.9683, 0.9545], ["O", 0.2507, 0.0801, 0.565], ["O", 0.8069, 0.7084, 0.0922], ["O", 0.2276, 0.4197, 0.2821], ["O", 0.1285, 0.3084, 0.9373], ["Al", 0.37, 0.5775, 0.7709], ["O", 0.0742, 0.5048, 0.6844], ["O", 0.4387, 0.8557, 0.6311], ["Nb", 0.6366, 0.9967, 0.3845], ["Al", 0.5829, 0.6988, 0.8577], ["Al", 0.1715, 0.5768, 0.5843], ["O", 0.2511, 0.6557, 0.2674], ["O", 0.9606, 0.8321, 0.3946], ["O", 0.2702, 0.4691, 0.5207], ["Al", 0.3374, 0.7879, 0.7273], ["Al", 0.2646, 0.5292, 0.1836], ["O", 0.6626, 0.5323, 0.169], ["Nb", 0.1044, 0.947, 0.8298], ["O", 0.9758, 0.8503, 0.061], ["O", 0.4392, 0.8262, 0.235], ["Nb", 0.1206, 0.9424, 0.1067], ["O", 0.8657, 0.5671, 0.596], ["O", 0.6912, 0.209, 0.684], ["O", 0.8801, 0.2089, 0.3773], ["O", 0.0635, 0.0583, 0.2261], ["O", 0.6131, 0.3494, 0.9537], ["Nb", 0.5593, 0.4703, 0.0605], ["O", 0.6415, 0.1207, 0.9064], ["O", 0.9287, 0.2135, 0.6097], ["O", 0.3389, 0.2119, 0.3146], ["O", 0.1449, 0.8382, 0.2196], ["O", 0.521, 0.0818, 0.2382], ["Nb", 0.7846, 0.5193, 0.4553], ["O", 0.976, 0.8534, 0.8246], ["Nb", 0.7812, 0.2131, 0.5338], ["Nb", 0.2567, 0.3308, 0.4044], ["O", 0.4404, 0.3539, 0.4385], ["O", 0.7815, 0.0313, 0.4804], ["O", 0.6135, 0.5098, 0.4517], ["O", 0.1973, 0.8905, 0.9541], ["O", 0.6326, 0.6996, 0.705], ["O", 0.7908, 0.4195, 0.7839], ["O", 0.8537, 0.1455, 0.1282], ["O", 0.6329, 0.1789, 0.4158], ["O", 0.861, 0.2109, 0.8965], ["Nb", 0.8226, 0.5944, 0.203], ["O", 0.4221, 0.649, 0.4347], ["Nb", 0.0778, 0.7333, 0.3385], ["Al", 0.3575, 0.7421, 0.3355], ["Nb", 0.0867, 0.143, 0.5944], ["O", 0.5725, 0.5773, 0.9419], ["Nb", 0.7091, 0.2483, 0.8502], ["O", 0.6261, 0.9489, 0.7514], ["O", 0.1244, 0.2463, 0.4488], ["O", 0.6927, 0.9386, 0.2508], ["Nb", 0.4569, 0.5138, 0.5043], ["O", 0.4729, 0.5191, 0.6665], ["O", 0.4225, 0.7118, 0.832], ["Nb", 0.4437, 0.9605, 0.1519], ["O", 0.0407, 0.3104, 0.1734], ["O", 0.2905, 0.0034, 0.1327], ["O", 0.2705, 0.8401, 0.4297], ["O", 0.5162, 0.9477, 0.0046], ["O", 0.677, 0.8047, 0.9197], ["O", 0.4037, 0.4992, 0.1154], ["Al", 0.6468, 0.9644, 0.9089], ["O", 0.0193, 0.0128, 0.5301], ["O", 0.2901, 0.4697, 0.8333], ["Nb", 0.3378, 0.9477, 0.5348], ["O", 0.1055, 0.6533, 0.4769], ["O", 0.2704, 0.6553, 0.6802], ["O", 0.1513, 0.5191, 0.08], ["O", 0.5521, 0.3274, 0.1982], ["O", 0.7693, 0.6522, 0.3581], ["O", 0.8611, 0.4591, 0.3235], ["O", 0.8644, 0.6598, 0.855]]}, "run_times": ["r²SCAN and HSE06 on the channel's crystal in our DFT code (8 atoms): 8 s on 16 vCPUs (Intel Xeon).", "melt and quench of the insulator on the channel with PET-MAD, 10 runs (276 atoms): 1,043 to 2,283 s each on 16 vCPUs (AMD EPYC).", "r²SCAN relaxation of the stack in our DFT code, 10 runs (372 atoms): 255 to 457 s each on 16 vCPUs (AMD EPYC, Intel Xeon).", "melt, quench and vibrations of the glass with PET-MAD, on its energy's gradient, 6 runs (96 atoms): 3,819 to 3,945 s each on 4 vCPUs (AMD EPYC).", "r²SCAN relaxation of the glass in our DFT code, 6 runs (96 atoms): 129 to 460 s each on 16 vCPUs (AMD EPYC, Intel Xeon).", "levels of the glass in our DFT code, once with HSE06 and twice with dielectric-dependent PBE0, 6 runs (96 atoms): 182 to 456 s each on 16 vCPUs (AMD EPYC, Intel Xeon)."]}